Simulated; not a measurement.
{"formula": "Pb2Al2Si2O9", "space_group": "Pbcn", "property": "band gap under pressure", "method": {"name": "r²SCAN, from cells of slightly less and more volume with the shape and atoms relaxed, at 0 K", "program": "dft", "known_error": "In our tests of r²SCAN on nine mostly stiff crystals without moments, the gap's dE/d ln V was on average 1.0 eV from the measured one and its dE/dP 7 meV per GPa, though a soft crystal's error per GPa can be many times that."}, "notes": ["The slopes leave out spin–orbit coupling, which can change them.", "The remaining notes are on the crystal's structure and ground state.", "The gap in r²SCAN is typically 20 to 30% too narrow, by our tests.", "With spin–orbit coupling a gap in r²SCAN is usually too narrow, so it needn't be nearer the real one than the gap without."], "caution": "The crystal's structure or ground state is in some doubt; see the notes after the results.", "structure": {"cell": {"a": 6.918, "b": 10.707, "c": 9.751}, "sites": [["Pb", "8d", 0.0536, 0.3043, 0.0491], ["Al", "4a", 0, 0, 0], ["Al", "4c", 0, 0.8537, 0.25], ["Si", "8d", 0.2168, 0.4116, 0.7484], ["O", "4c", 0, 0.5235, 0.25], ["O", "8d", 0.1088, 0.1415, 0.5772], ["O", "8d", 0.152, 0.007, 0.8365], ["O", "8d", 0.1846, 0.2736, 0.8161], ["O", "8d", 0.192, 0.1058, 0.096]], "relaxed_in": "r²SCAN", "starting_structure": "a measured one from the Crystallography Open Database"}, "values": {"gap_slope_with_pressure_meV_per_GPa": -57.0, "gap_slope_with_log_volume_eV": 5.89, "least_direct_gap_slope_with_log_volume_eV": 6.13, "hydrostatic_bulk_modulus_GPa": 103}, "ground_state": {"method": "r²SCAN", "program": "dft", "energy_above_hull_meV_per_atom": 0, "band_gap_eV": 3.14, "band_gap_with_spin_orbit_eV": 2.97, "magnetic_order": "none"}, "notes_on_the_results": {"notes": ["With 2% less and more volume (steps of 0.02 in ln V), and the shape and atoms relaxed, the pressure changes by +2.17 and −1.96 GPa, which is a bulk modulus of 103 GPa. Each 1% of volume changes a by 0.42%, b by 0.34% and c by 0.24%.", "The r²SCAN gap changes by −117 meV when squeezed and by +118 meV when stretched, so dE/d ln V is 5.89 eV and dE/dP is −57.0 meV per GPa.", "The least direct gap changes by −122 meV when squeezed and by +123 meV when stretched, so its dE/d ln V is 6.13 eV and its dE/dP is −59.3 meV per GPa.", "The remaining notes are on the crystal's structure and ground state.", "The ground state's band edges weren't searched for again with spin–orbit coupling, so its gap with that may be too wide."]}, "run_times": {"this_property": ["r²SCAN relaxation in a fixed cell, 6 runs (60 atoms, 60 k-points): from 27 s (4 steps) to 2.3 min (6 steps) on 16 vCPUs, summing to 6.7 min.", "r²SCAN single point with band energies, 3 runs (60 atoms, 16 k-points, bands at 20 k-points): 21 to 26 s each on 16 vCPUs (Intel Xeon), summing to 69 s.", "Together these used 2.1 vCPU-hours."]}}